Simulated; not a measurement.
{"conductor": "Al3Sc (L12)", "space_group": "Pm-3m (221)", "shape": "a free-standing (110) film with both faces ending in Al", "atoms_in_the_bare_cut's_repeat": "Al5Sc", "nominal_thickness_nm_at_r²SCAN's_lattice": 0.43, "series": ["The (110) films of Al3Sc (L12) with both faces ending in Al"], "about": "The ballistic conductance counts the channels that are open along the current, with the atoms at rest. It's the most that this perfect periodic structure could pass, with ideal contacts, and isn't a resistivity: a real line conducts far less once it's longer than a mean free path, and roughness can scatter its surface's states most.", "method": "Plane-wave PAW DFT in VASP, in r²SCAN, PBEsol and RPBE, at 450 eV, with the datasets Al and Sc_sv, about 15 Å of vacuum and no dipole correction. The structure is r²SCAN's, and in PBEsol and RPBE it's scaled evenly to that method's own bulk volume, without being relaxed again. The self-consistent run, which gives the work function, has a Gaussian smearing of 0.06 eV, and k-points that span 60 Å or more. In its fixed potential we took the bands and their slopes at 720 k-points in r²SCAN, on a mesh that is 3 times as fine near the Fermi level. Our own script then continued each level linearly across its cell of that mesh, found the chemical potential at 300 K, and averaged the number of open channels over the electrons' energies. The bulk's values are calculated likewise, along the same direction. The nominal thickness is that of a layer that holds the conductor's atoms at the bulk's mean volume for an atom. The excess energy is at 0 K, over as much of the bulk crystal as its atoms make, with the rest as Al metal. That is a lower bound, as the conductor may form a richer compound before it can stand beside that element. 1 fΩ m² is 10⁻¹⁵ Ω m², and one quantum is 77.5 µS.", "structure_found_by": "It's a flat cut through the crystal. It keeps r²SCAN's bulk lattice along its plane, in the shortest repeat. PBEsol relaxed all its atoms, both as cut and from a shaken start with no symmetry. The shaken one ended no lower, to within 4 meV, so r²SCAN then relaxed the other. Longer repeats and other packings weren't searched, so it needn't be the lowest form, and a real film might reconstruct or break up. r²SCAN's relaxation has 0.1 eV of smearing, and k-points that span 40 Å or more. With those it also tried a start with parallel moments. The cell is 0.003 eV lower with moments, so it was relaxed again with them, and the other methods start from those. Each method's final run also started from larger moments, whose state is taken, with no further relaxation, if it's over 3 meV lower. Another magnetic order may be lower still.", "tests": "Our sums gave free electrons' exact conductance within 1% in one, two and three dimensions, but they can miscount at a node or a small gap, usually upwards, unless the mesh there is very fine. Several metals' bulk conductances are within about 1% of those that a second code, our DFT code, gave by another method, and CoSi's and CuAl2's within 3%. A finer mesh moved most tested bulks' by at most about 1%. In seven films, of Cu, Ru, Mo, NiAl, MoP, CoSi and NbAs, a cutoff of 600 eV, 5 Å more vacuum, denser k-points or a finer mesh for the bands moved r²SCAN's conductance by at most 1.1%, its excess energy by 0.4% and its work function by 0.03 eV (0.7%). ", "lab_check": "The conductance hasn't been checked against measurements. The work functions missed our check, on 24 clean faces of ten elements, in films of 1.5 nm or more, against Derry, Kern and Worth's recommended values (as arXiv:1902.07811 quotes them). On average r²SCAN's were 0.28 eV (5.9%) off, PBEsol's 0.20 eV (4.2%) and RPBE's 0.41 eV (8.7%), mostly too low, where our mark was 5%. Their changes between faces were 38 to 43% off, against a mark of 35%, though about 89% had the right sign.", "doubts": ["Some of these results are doubtful; see the notes after them."], "results": {"r²SCAN": {"ballistic_conductance_along": {"[001]": {"in_quanta_of_2e2_over_h_per_nm_of_width": 3.85, "per_area_of_the_cross_section_per_fOhm_m2": 0.688, "the_bulk's_per_fOhm_m2": 0.581, "over_the_bulk's": 1.19, "quanta_with_the_chemical_potential_shifted_by_eV": {"-0.2": 4.01, "-0.1": 4.02, "+0.1": 3.92, "+0.2": 3.72}, "percent_in_the_up_spin": 52, "conductivity_over_the_bulk's_if_all_states_had_one_lifetime": 1.01}, "[1-10]": {"in_quanta_of_2e2_over_h_per_nm_of_width": 3.06, "per_area_of_the_cross_section_per_fOhm_m2": 0.548, "the_bulk's_per_fOhm_m2": 0.571, "over_the_bulk's": 0.958, "quanta_with_the_chemical_potential_shifted_by_eV": {"-0.2": 3.53, "-0.1": 3.33, "+0.1": 2.94, "+0.2": 2.58}, "percent_in_the_up_spin": 42, "conductivity_over_the_bulk's_if_all_states_had_one_lifetime": 0.858}}, "density_of_states_at_the_chemical_potential_per_eV_and_atom_of_the_conductor": 0.449, "the_bulk's_density_of_states": 0.291, "work_function_eV": 4.28, "excess_energy_eV_per_atom": 0.667, "excess_energy_per_nominal_surface_J_m2": 1.36, "moments_in_the_atoms'_spheres_muB": {"least": -0.01, "most": 0.19, "sum": 0.22}}, "PBEsol": {"lengths_scaled_by": 0.9967, "ballistic_conductance_along": {"[001]": {"in_quanta_of_2e2_over_h_per_nm_of_width": 4.54, "per_area_of_the_cross_section_per_fOhm_m2": 0.814, "the_bulk's_per_fOhm_m2": 0.584, "over_the_bulk's": 1.39, "quanta_with_the_chemical_potential_shifted_by_eV": {"-0.2": 3.87, "-0.1": 4.08, "+0.1": 4.04, "+0.2": 3.58}, "conductivity_over_the_bulk's_if_all_states_had_one_lifetime": 1.01}, "[1-10]": {"in_quanta_of_2e2_over_h_per_nm_of_width": 3.36, "per_area_of_the_cross_section_per_fOhm_m2": 0.602, "the_bulk's_per_fOhm_m2": 0.576, "over_the_bulk's": 1.05, "quanta_with_the_chemical_potential_shifted_by_eV": {"-0.2": 3.89, "-0.1": 3.79, "+0.1": 2.77, "+0.2": 2.51}, "conductivity_over_the_bulk's_if_all_states_had_one_lifetime": 0.842}}, "density_of_states_at_the_chemical_potential_per_eV_and_atom_of_the_conductor": 0.853, "the_bulk's_density_of_states": 0.31, "work_function_eV": 4.29, "excess_energy_eV_per_atom": 0.691, "excess_energy_per_nominal_surface_J_m2": 1.41, "moments_in_the_atoms'_spheres_muB": "none"}, "RPBE": {"lengths_scaled_by": 1.0122, "ballistic_conductance_along": {"[001]": {"in_quanta_of_2e2_over_h_per_nm_of_width": 4.39, "per_area_of_the_cross_section_per_fOhm_m2": 0.774, "the_bulk's_per_fOhm_m2": 0.574, "over_the_bulk's": 1.35, "quanta_with_the_chemical_potential_shifted_by_eV": {"-0.2": 3.89, "-0.1": 4.14, "+0.1": 3.98, "+0.2": 3.7}, "percent_in_the_up_spin": 50, "conductivity_over_the_bulk's_if_all_states_had_one_lifetime": 1.03}, "[1-10]": {"in_quanta_of_2e2_over_h_per_nm_of_width": 3.3, "per_area_of_the_cross_section_per_fOhm_m2": 0.584, "the_bulk's_per_fOhm_m2": 0.562, "over_the_bulk's": 1.04, "quanta_with_the_chemical_potential_shifted_by_eV": {"-0.2": 3.89, "-0.1": 3.67, "+0.1": 2.76, "+0.2": 2.75}, "percent_in_the_up_spin": 45, "conductivity_over_the_bulk's_if_all_states_had_one_lifetime": 0.855}}, "density_of_states_at_the_chemical_potential_per_eV_and_atom_of_the_conductor": 0.794, "the_bulk's_density_of_states": 0.328, "work_function_eV": 4.17, "excess_energy_eV_per_atom": 0.578, "excess_energy_per_nominal_surface_J_m2": 1.15, "moments_in_the_atoms'_spheres_muB": {"least": 0.0, "most": 0.08, "sum": 0.08}}}, "agreement_on_the_conductance_per_area": {"[001]": {"range_across_methods_as_percent_of_their_mean": 17, "it_is": "above the bulk's in every method"}, "[1-10]": {"range_across_methods_as_percent_of_their_mean": 9, "it_is": "above the bulk's in some methods, and below it in others"}}, "inside_the_film": {"about": "In r²SCAN. The shares of the conductance along [001] weigh each state by its projections on the atoms' spheres, which favour d orbitals.", "layers": 3, "spacings_of_the_top_layers_in_the_bulk_and_here_A": [[1.445, 1.404], [1.445, 1.404]], "percent_of_the_conductance_by_layer_from_the_top": [["Al2", 17.8], ["AlSc", 64.4], ["Al2", 17.8]]}, "structure_in_r²SCAN": {"repeat_A": [[4.0866, 0.0, 0.0], [0.0, 5.7793, 0.0]], "currents'_directions": {"[001]": [1.0, 0.0, 0.0], "[1-10]": [0.0, 1.0, 0.0]}, "atoms_A": [["Al", 2.043, -1.561, 7.546], ["Al", 2.043, 1.561, 7.546], ["Al", 4.087, 2.89, 8.95], ["Sc", 4.087, 0.0, 8.95], ["Al", 2.043, 1.561, 10.354], ["Al", 2.043, -1.561, 10.354]]}, "notes_on_the_results": {"doubts": ["It has moments in r²SCAN, unlike the bulk in these runs. r²SCAN tends to overestimate a metal's moments, so they may be too large or spurious.", "The methods differ by over half on the largest moment, which is part of their spread."]}, "run_times": ["r²SCAN relaxation of a bulk crystal, in VASP, 3 runs (1 to 4 atoms): 12 to 28 s each on 16 vCPUs (AMD EPYC).", "r²SCAN bands of a bulk crystal, in VASP (4 atoms): 249 s on 32 vCPUs (Intel Xeon).", "PBEsol relaxation of a bulk crystal, in VASP, 4 runs (1 to 4 atoms): 6 to 19 s each on 16 vCPUs (AMD EPYC).", "PBEsol bands of a bulk crystal, in VASP (4 atoms): 132 s on 32 vCPUs (AMD EPYC).", "RPBE relaxation of a bulk crystal, in VASP, 4 runs (1 to 4 atoms): 6 to 17 s each on 16 vCPUs (AMD EPYC).", "RPBE bands of a bulk crystal, in VASP (4 atoms): 50 s on 32 vCPUs (AMD EPYC).", "PBEsol relaxation of a film, in VASP, 2 runs (6 atoms): 51 to 90 s each on 16 vCPUs (AMD EPYC).", "r²SCAN relaxation of a film, in VASP, 2 runs (6 atoms): 193 to 250 s each on 16 vCPUs (AMD EPYC).", "r²SCAN single point of a film, in VASP, 2 runs (6 atoms): 155 to 472 s each on 16 vCPUs (AMD EPYC, Intel Xeon).", "r²SCAN bands of a film, in VASP (6 atoms): 4,210 s on 16 vCPUs (AMD EPYC).", "r²SCAN single point of a bulk crystal, in VASP, 2 runs (1 to 4 atoms): 20 to 176 s each on 16 vCPUs (AMD EPYC, Intel Xeon).", "PBEsol bands of a film, in VASP (6 atoms): 2,098 s on 16 vCPUs (AMD EPYC).", "PBEsol single point of a film, in VASP (6 atoms): 118 s on 16 vCPUs (AMD EPYC).", "PBEsol single point of a bulk crystal, in VASP, 2 runs (1 to 4 atoms): 5 to 38 s each on 16 vCPUs (AMD EPYC, Intel Xeon).", "RPBE bands of a film, in VASP (6 atoms): 2,519 s on 16 vCPUs (AMD EPYC).", "RPBE single point of a film, in VASP (6 atoms): 192 s on 16 vCPUs (AMD EPYC).", "RPBE single point of a bulk crystal, in VASP, 2 runs (1 to 4 atoms): 37 to 131 s each on 16 vCPUs (AMD EPYC)."]}